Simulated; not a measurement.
{"formula": "FeGeF6", "space_group": "P-1", "property": "refractive index and optical absorption", "method": {"name": "r²SCAN+U by independent particles, moved to HSE06's gap, without excitons, local fields, phonons or spin–orbit coupling", "program": "dft", "known_error": "We have no test on magnets, and in our tests on 54 other crystals with direct gaps over 1.2 eV, it missed the refractive index measured below the gap by 3% on average."}, "notes": ["In a magnet one shift for all transitions is crude, and those within an ion's own shell, which colour many such crystals, are missing.", "The onsets share the error of HSE06's gap. In our tests on 44 magnetic insulators of 3d metals, HSE06 missed the measured gap, mostly an edge of absorption, by 0.7 eV on average, and was usually too wide.", "The remaining notes are on the crystal's structure and ground state.", "In our tests on five chlorides and bromides, the gap in r²SCAN with a U was up to 1.5 eV too narrow. We have tested no fluoride, whose gap may be several eV too narrow.", "r²SCAN+U can choose the wrong magnetic order, or give one to a crystal that really has none."], "caution": "Some of these results are doubtful; see the notes after them.", "values": {"refractive_index_at_long_wavelengths": 1.48, "electronic_permittivity": 2.19, "refractive_index_at_589_nm": 1.49, "birefringence_at_long_wavelengths": 0.006, "birefringence_at_589_nm": 0.006, "abbe_number": 71, "onset_of_direct_absorption_at_1_per_μm_eV": 4.84, "onset_above_band_gap_eV": 1.27, "onset_of_direct_absorption_at_10_per_μm_eV": 7.79, "direct_absorption_at_589_nm_per_μm": 0, "efficiency_of_an_ideal_solar_cell_0.5_μm_thick_by_direct_absorption_percent": 0.0}, "structure": {"cell": {"a": 4.952, "b": 4.975, "c": 5.347, "alpha": 62.94, "beta": 62.58, "gamma": 61.02}, "sites": [["Fe", "1a", 0, 0, 0], ["Ge", "1h", 0.5, 0.5, 0.5], ["F", "2i", 0.1418, 0.391, 0.7349], ["F", "2i", 0.267, 0.852, 0.276], ["F", "2i", 0.4024, 0.7268, 0.731]], "relaxed_in": "r²SCAN+U (U = 2.5 eV on Fe)", "starting_structure": "a calculated one from the Alexandria database"}, "ground_state": {"method": "r²SCAN+U", "program": "dft", "energy_above_hull_meV_per_atom": 0, "magnetic_order": "antiferromagnetic"}, "notes_on_the_results": {"notes": ["Every transition is moved up by 0.68 eV, which makes the least direct gap 3.57 eV, as in HSE06. That is also its band gap.", "The transition across r²SCAN+U's least direct gap is forbidden or nearly so: its Kane energy 2|p|²/m is under 0.01 eV. No transition at that point up to 3.0 eV higher has a mean Kane energy of 1 eV.", "Direct absorption that is under 1 per μm, but can still matter in a thick piece, begins at the least direct gap of 3.57 eV.", "Some polarisation reaches 1 per μm at 4.76 eV, but from 5.44 to 5.98 eV none does, and only at 6.38 eV do they all. The first polarisation lies at 38° from c and the last at 34° from b, 86° apart. In between, the strongest absorption falls back to 0.65 per μm, at 5.66 eV.", "Up to 11 eV, the mean ε₂, smoothed by 0.1 eV, has a peak of 1.2 at 9.2 eV.", "A weaker band lies below the main absorption, and the onset at 1 per μm may be either's."]}, "run_times": {"this_property": ["HSE06 single point with band energies (16 atoms, 40 k-points, bands at 4 k-points, spin-polarised): 40 s on 16 vCPUs (AMD EPYC).", "r²SCAN+U single point with independent-particle optics (16 atoms, 224 k-points, 127 bands, k·p interpolation between the k-points, spin-polarised): 76 s on 16 vCPUs (AMD EPYC).", "r²SCAN+U single point with independent-particle optics (16 atoms, 224 k-points, 1 k-point for the optics, 35 empty bands, spin-polarised): 55 s on 16 vCPUs (AMD EPYC).", "Together these used 46 vCPU-minutes."]}}